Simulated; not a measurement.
{"reaction": "[MoO₂(OH)₂(H₂O)] + C₂H₄O₃ ⇌ [MoO₂(C₂H₃O₃)(OH)(H₂O)] + H₂O", "what": "Exchange of hydroxide, oxide or water for C₂H₄O₃, to give Mo(VI) with 1 × glycolate, at a net charge of 0", "ligand": {"name": "glycolate", "as_a_neutral_molecule": "C₂H₄O₃", "SMILES_without_its_movable_protons,_and_with_its_donors_numbered": "[O-:1]CC([O-:2])=[O:3]"}, "about": "An equilibrium in water at 25 °C and infinite dilution, of the sort that decides what wet etches, cleans and polishes dissolve and keep in solution. A complex here has one central atom, and is given in its lowest form found, with whatever number of bound waters that has. Ions and ligands are crossed to fill series, so many of these species would really precipitate, polymerise or react further, or form too slowly to be seen, and none of that is considered.", "series": ["Exchange of hydroxide, oxide or water for C₂H₄O₃, to give M(VI) with 1 × glycolate, at a net charge of 0", "Exchange of hydroxide, oxide or water for L, with a charge of 0, to give Mo(VI) with 1 × L, at a net charge of 0", "Exchange of hydroxide, oxide or water for C₂H₄O₃, to give Mo(VI) with n × glycolate, at a net charge of 0", "Exchange of hydroxide, oxide or water for C₂H₄O₃, to give Mo(VI) with 1 × glycolate, at a net charge of q"], "method": {"solvent": "There are two models of the water, both inside a continuum. The fuller one gives each solute 12 explicit outer waters, beyond any that are bound to its centre. The other has no outer waters. The continuum has no hydrogen bonds, and hydrates small or highly charged ions too weakly, so without outer waters a reaction that neutralises charge is often too favourable by many powers of ten.", "structures": "The learned potential OrbMol-v2, with a cheap continuum and corrections from DFT, searched the number of bound waters, the donors, the protons' places, the shape and the conformation. The lowest forms were then relaxed in B3LYP-D4 by PySCF, in C-PCM water with SMD's radii, with def2-SVP on H to F, def2-TZVP on heavier atoms (less the main groups' f functions), and diffuse functions on N, chalcogens and halogens. They were ranked by their free energy in ωB97M-V, the main method, less 8 kJ/mol for each bound water, which is our estimate of its gain from outer waters. The lowest was given outer waters, as were any close second and any likely form with one or two more bound waters, which may last only among outer ones. The lowest of those was then taken, by that method and the potential's vibrations, or by DFT's own where those were in doubt. It's used in every method. The model with no outer waters uses the form from which that cluster was begun, which needn't be its own lowest. Except under its clusters, a species is described below as it is with no outer waters.", "outer_waters": "The learned potential searched about 250 arrangements of the outer waters on that form, and B3LYP-D4 relaxed the whole of the likeliest cluster in which the solute keeps its protons and ligands. Its vibrations are from one-sided differences of DFT's forces, less the potential's estimate of their anharmonic error. A solute X has the chemical potential of X(H₂O)₁₂, less that of (H₂O)₁₂ at a twelfth of the liquid's concentration. One minimum so stands for the liquid's many arrangements. Bound waters may come off as it relaxes, which leaves more than 12 outer ones, and those further ones are subtracted at water's own chemical potential. The solute's conformation isn't searched again among the waters, so it may keep an inner hydrogen bond that they would really open. A free ligand, or an ion with only water's ligands, usually has the mean of two or three independent searches. Any CCSD(T) value with outer waters is ωB97M-V's, plus what CCSD(T) changes in the reaction without them, in which each proton is for this counted as H₃O⁺ less H₂O. There is none if a species has another form among the waters.", "free_energies": "All methods share the terms for nuclear motion: a rigid rotor with B3LYP-D4's unscaled harmonic vibrations, from differences of its forces, with Grimme's free-rotor entropy for modes under about 100 cm⁻¹. Small imaginary wavenumbers, which waters' nearly free turns often give, count as real. The terms include the spin's multiplicity and the symmetry number, which for a complex and its clusters is that of its donors on the nearest ideal polyhedron, halved if it's chiral and its ligand isn't. A linear complex has the whole molecule's, if that is larger. Other forms, conformers and orbital degeneracy aren't counted. Solutes are at 1 mol/L, and water is the pure liquid.", "stand_ins": "So it searched again, with a closed-shell element standing in for the centre, for the outer waters of [MoO₂(OH)₂(H₂O)], and for the outer waters of [MoO₂(C₂H₃O₃)(OH)(H₂O)]. DFT relaxed both results with the real element, and the second was taken if it was clearly lower or a new form.", "energies": "Final energies are single points by PySCF, in the def2-TZVPD basis with density fitting, in SMD's continuum of water at 25 °C, with SMD18's radii for Br and I and at least 2 Å for each metal. Elements past Kr have def2's scalar-relativistic core potentials, and there is no other relativity, no spin–orbit coupling and no counterpoise correction. The second continuum is C-PCM, with 1.2 times the van der Waals radii (1.32 Å for H, and at least 2.4 Å for metals) and no surface tensions. The values in a vacuum are on the same structures. There most ions with two or more negative charges don't bind their last electrons, which only the basis holds in. CCSD(T) is a composite estimate of its basis limit in a vacuum, with ωB97M-V's solvation energy added: Hartree–Fock in quadruple zeta, MP2's correlation extrapolated from triple and quadruple zeta (both by PySCF), and Psi4's DLPNO-CCSD(T) less its local MP2 in triple zeta, with its normal cut-offs, but for a tight one on pairs and looser ones on triples. The bases are jun-cc-pV(n+d)Z for H, B to F and Al to Cl, cc-pwCVnZ for the d block, and aug-cc-pwCVnZ less its highest diffuse shell for the heavier p block, with core potentials from Cu on. The d block's outer cores and the heavier p block's d shells are correlated, and other cores are frozen. On 14 small reactions of ours, the local approximation was 0.014 eV (0.6% of their mean size) from canonical CCSD(T) on average, and at most 0.04 eV (3%), and bound every complex a little too weakly. The local approximation can err more for a metal's oxo ions than for other species. On seven such reactions it was within 0.04 eV of canonical CCSD(T) for four, and off by 1.0, 2.2 and 2.3 powers of ten for the rest, the last being for HMnO₄'s pKa with no outer waters, which it puts at −2.0 against the canonical −4.3 (about 50% off).", "water": "With outer waters, a water molecule's chemical potential is the step from (H₂O)₁₂ to (H₂O)₁₃, by the means of about 16 searches of each. Without them, it's that of one molecule in the continuum, at 55.34 mol/L.", "properties": "Charges, spins and Wiberg's bond orders are of ωB97M-V's orbitals in SMD, in intrinsic atomic orbitals that are built on the free atoms' Hartree–Fock orbitals. The frontier levels are that calculation's too, where the lowest empty one is often a diffuse state, and the dipole is about the centre of mass.", "tests": "Of 464 species that were searched again with twice the starts, 13 came out over 14 kJ/mol lower with outer waters, which is 2.5 powers of ten in a constant, and 13 as much higher. The largest fall was 25 kJ/mol. Of 925 searches of outer waters on ions that had several, 1 ended over 25 kJ/mol above their middle one, or the lower of two. Such a stray is left out, but wouldn't be noticed in a complex with a ligand, which nearly always has only one. In 189 reactions with no outer waters, ωB97M-V/def2-QZVPPD was 2.9 kJ/mol from the main method on average (4.2% of their free energies' mean size). In 189 reactions with no outer waters, ωB97M-V by Psi4 was 0.9 kJ/mol from the main method on average (1.3% of their free energies' mean size).", "runs": "The runs below include those on rival forms, whose warnings needn't apply to the forms that are used."}, "results": [{"model": "with 12 outer waters", "equation": "[MoO₂(OH)₂(H₂O)] + C₂H₄O₃ ⇌ [MoO₂(C₂H₃O₃)(OH)(H₂O)] + H₂O", "known_error": "We found too few measured constants of this sort to check it. As a rough guide, this is the check of our binding constants. Against 553 binding constants that were measured, or follow from measured constants, ωB97M-V's values with 12 outer waters were 2.5 powers of ten off on average (50% of their mean size), with a mean error of +1.8.", "scatter": "Independent searches of one solute's outer waters scatter by about 6 kJ/mol, which here is a standard deviation of about 1.4 in the value.", "log₁₀ K of exchange": {"ωB97M-V": 6.8, "PBE0-D3(BJ)": 5.9, "r²SCAN-D4": 6.5}}, {"model": "with no outer waters", "equation": "[MoO₂(OH)₂(H₂O)] + C₂H₄O₃ ⇌ [MoO₂(C₂H₃O₃)(OH)(H₂O)] + H₂O", "known_error": "We found too few measured constants of this sort to check it. As a rough guide, this is the check of our binding constants. Against 553 binding constants that were measured, or follow from measured constants, ωB97M-V's values with no outer waters were 9.3 powers of ten off on average (185% of their mean size), with a mean error of +9.3.", "log₁₀ K of exchange": {"ωB97M-V": 1.6, "PBE0-D3(BJ)": 0.9, "r²SCAN-D4": 1.6, "LC-ωPBE-D3(BJ)": 2.0}, "in_another_continuum": {"ωB97M-V in C-PCM": 1.5}}], "free_energy's_parts_kJ_per_mol": {"ωB97M-V energy in a vacuum": 4.6, "ωB97M-V SMD solvation": -34.2, "B3LYP-D4 nuclear motion, with spin and symmetry": 20.2, "total with no outer waters": -9.4, "ωB97M-V change to the model with outer waters": -29.6, "total with 12 outer waters": -39.0}, "species": [{"species": "[MoO₂(OH)₂(H₂O)]", "spin": "singlet", "coordination_number": 5, "shape": "distorted trigonal bipyramidal", "opposite_each_other": ["H₂O and O"], "bonds_to_the_centre": [{"donor": "O", "B3LYP-D4_lengths_Å": [1.7, 1.703], "ωB97M-V_bond_orders": [1.75, 1.68]}, {"donor": "OH", "B3LYP-D4_lengths_Å": [1.896, 1.897], "ωB97M-V_bond_orders": [0.8, 0.8]}, {"donor": "H₂O", "B3LYP-D4_lengths_Å": [2.483], "ωB97M-V_bond_orders": [0.14]}], "ωB97M-V_charges_e": {"Mo": 1.93, "O, on average": -0.63, "OH, on average": -0.39, "H₂O": 0.1}, "most_positive_proton": {"on": "O", "ωB97M-V_charge_e": 0.43, "B3LYP-D4_bond_length_Å": 0.971}, "ωB97M-V_levels_eV": {"highest filled": -11.196, "lowest empty": 0.038}, "ωB97M-V_dipole_D": 10.47, "ωB97M-V_SMD_solvation_energy_kJ_per_mol": -120.3, "CCSD_T1_diagnostic": 0.0241, "B3LYP-D4_zero_point_energy_kJ_per_mol": 149.5, "symmetry_number": 1, "searched": {"relaxations by the learned potential": 264, "constitutions ranked by DFT": 19, "forms that DFT began to relax": 7}, "other_forms": [{"form": "[MoO₂(OH)₂]", "spin": "singlet", "shape": "tetrahedral", "donors": {"O": 2, "OH": 2}, "free_energy_above_it_with_no_outer_waters_kJ_per_mol": {"ωB97M-V": -6.1, "PBE0-D3(BJ)": -9.2, "r²SCAN-D4": -2.3, "LC-ωPBE-D3(BJ)": -9.4}}, {"form": "[MoO₂(OH)₂(H₂O)₂]", "spin": "singlet", "shape": "octahedral", "donors": {"O": 2, "OH": 2, "H₂O": 2}, "free_energy_above_it_with_no_outer_waters_kJ_per_mol": {"ωB97M-V": 10.7, "PBE0-D3(BJ)": 14.3, "r²SCAN-D4": 7.0, "LC-ωPBE-D3(BJ)": 12.9}}], "forms_compared_with_outer_waters": {"about": "Each is from its own search, and as DFT left it. Their free energies are by ωB97M-V and the learned potential's vibrations, and are unsure by about 10 kJ/mol. ", "forms": [{"form": "[MoO₂(OH)₂(H₂O)]", "spin": "singlet", "shape": "trigonal bipyramidal", "donors": {"O": 2, "OH": 2, "H₂O": 1}, "free_energy_kJ_per_mol": 0}, {"form": "[MoO₂(OH)₂(H₂O)₂]", "spin": "singlet", "shape": "octahedral", "donors": {"O": 2, "OH": 2, "H₂O": 2}, "free_energy_kJ_per_mol": 9}]}, "its_clusters_with_outer_waters": [{"hydrogen_bonds_given_to_the_outer_waters": 4, "hydrogen_bonds_taken_from_them": 5, "ωB97M-V_charge_on_them_e": 0.09, "B3LYP-D4_bonds_to_the_centre_Å": {"O": [1.704, 1.709], "OH": [1.871, 1.904], "H₂O": [2.471]}, "ωB97M-V_chemical_potential_less_that_with_no_outer_waters_kJ_per_mol": 11.8}, {"hydrogen_bonds_given_to_the_outer_waters": 4, "hydrogen_bonds_taken_from_them": 5, "ωB97M-V_charge_on_them_e": 0.13, "B3LYP-D4_bonds_to_the_centre_Å": {"O": [1.706, 1.715], "OH": [1.875, 1.879], "H₂O": [2.465]}, "ωB97M-V_chemical_potential_less_that_with_no_outer_waters_kJ_per_mol": 10.9}]}, {"species": "C₂H₄O₃", "spin": "singlet", "the_ligands'_movable_protons_are_on": {"alcohol O": 1, "carboxyl O": 1}, "most_positive_proton": {"on": "O", "ωB97M-V_charge_e": 0.424, "B3LYP-D4_bond_length_Å": 0.982}, "ωB97M-V_most_negative_donor's_charge_e": -0.62, "ωB97M-V_levels_eV": {"highest filled": -10.455, "lowest empty": 0.948}, "ωB97M-V_dipole_D": 5.84, "ωB97M-V_SMD_solvation_energy_kJ_per_mol": -55.4, "CCSD_T1_diagnostic": 0.0144, "B3LYP-D4_zero_point_energy_kJ_per_mol": 174.5, "symmetry_number": 1, "searched": {"relaxations by the learned potential": 132, "constitutions ranked by DFT": 1, "forms that DFT began to relax": 4}, "its_clusters_with_outer_waters": [{"hydrogen_bonds_given_to_the_outer_waters": 2, "hydrogen_bonds_taken_from_them": 3, "ωB97M-V_charge_on_them_e": 0.04, "ωB97M-V_chemical_potential_less_that_with_no_outer_waters_kJ_per_mol": 9.9}, {"hydrogen_bonds_given_to_the_outer_waters": 2, "hydrogen_bonds_taken_from_them": 3, "ωB97M-V_charge_on_them_e": 0.03, "ωB97M-V_chemical_potential_less_that_with_no_outer_waters_kJ_per_mol": 11.9}, {"hydrogen_bonds_given_to_the_outer_waters": 2, "hydrogen_bonds_taken_from_them": 4, "ωB97M-V_charge_on_them_e": 0.0, "ωB97M-V_chemical_potential_less_that_with_no_outer_waters_kJ_per_mol": 14.1}]}, {"species": "[MoO₂(C₂H₃O₃)(OH)(H₂O)]", "spin": "singlet", "coordination_number": 6, "shape": "distorted octahedral", "opposite_each_other": ["H₂O and O", "O and alcohol OH of C₂H₃O₃"], "bonds_to_the_centre": [{"donor": "carboxyl O of C₂H₃O₃", "B3LYP-D4_lengths_Å": [2.03], "ωB97M-V_bond_orders": [0.49]}, {"donor": "alcohol OH of C₂H₃O₃", "B3LYP-D4_lengths_Å": [2.309], "ωB97M-V_bond_orders": [0.2]}, {"donor": "O", "B3LYP-D4_lengths_Å": [1.697, 1.701], "ωB97M-V_bond_orders": [1.78, 1.74]}, {"donor": "OH", "B3LYP-D4_lengths_Å": [1.901], "ωB97M-V_bond_orders": [0.8]}, {"donor": "H₂O", "B3LYP-D4_lengths_Å": [2.391], "ωB97M-V_bond_orders": [0.17]}], "ωB97M-V_charges_e": {"Mo": 1.88, "C₂H₃O₃": -0.45, "O, on average": -0.58, "OH": -0.38, "H₂O": 0.12}, "the_ligands'_movable_protons_are_on": {"alcohol O, bound to the centre": 1}, "most_positive_proton": {"on": "O", "ωB97M-V_charge_e": 0.44, "B3LYP-D4_bond_length_Å": 0.972}, "ωB97M-V_levels_eV": {"highest filled": -10.711, "lowest empty": -0.143}, "ωB97M-V_dipole_D": 14.86, "ωB97M-V_SMD_solvation_energy_kJ_per_mol": -179.2, "CCSD_T1_diagnostic": 0.0222, "B3LYP-D4_zero_point_energy_kJ_per_mol": 265.3, "symmetry_number": 0.5, "searched": {"relaxations by the learned potential": 176, "constitutions ranked by DFT": 30, "forms that DFT began to relax": 9}, "other_forms": [{"form": "[MoO₂(C₂H₃O₃)(OH)]", "spin": "singlet", "shape": "trigonal bipyramidal", "donors": {"alcohol O of C₂H₃O₃": 1, "carboxyl O of C₂H₃O₃": 1, "O": 2, "OH": 1}, "the_ligands'_movable_protons_are_on": {"carboxyl O": 1}, "free_energy_above_it_with_no_outer_waters_kJ_per_mol": {"ωB97M-V": -0.5, "PBE0-D3(BJ)": -6.3, "r²SCAN-D4": -0.4, "LC-ωPBE-D3(BJ)": -1.8}}, {"form": "[MoO₂(C₂H₂O₃)(H₂O)₂]", "spin": "singlet", "shape": "octahedral", "donors": {"alcohol O of C₂H₂O₃": 1, "carboxyl O of C₂H₂O₃": 1, "H₂O": 2, "O": 2}, "free_energy_above_it_with_no_outer_waters_kJ_per_mol": {"ωB97M-V": 9.2, "PBE0-D3(BJ)": 7.5, "r²SCAN-D4": 4.9, "LC-ωPBE-D3(BJ)": 9.9}}], "B3LYP-D4_harmonic_wavenumbers_cm⁻¹": "75 85 125 142 173 182 202 203 232 246 270 287 297 306 336 378 417 451 566 573 600 622 711 764 927 938 990 1004 1067 1192 1260 1308 1388 1430 1586 1715 3073 3138 3748 3758 3760 3825", "B3LYP-D4_atoms_Å": "Mo 0.000 0.000 0.000; O -0.087 2.111 -0.932; C 1.037 2.966 -0.723; C 2.125 2.151 -0.048; O 1.774 0.941 0.303; O 3.240 2.610 0.152; H 1.412 3.351 -1.683; H 0.770 3.811 -0.071; O 0.216 -1.187 1.199; O 0.380 -0.760 -1.469; O -1.881 0.129 -0.243; O -0.488 1.428 1.855; H -0.926 2.590 -0.829; H -2.418 0.433 0.509; H -1.073 1.028 2.518; H -0.890 2.285 1.638", "forms_compared_with_outer_waters": {"about": "Each is from its own search, and as DFT left it. Their free energies are by ωB97M-V and the learned potential's vibrations, and are unsure by about 10 kJ/mol. ", "forms": [{"form": "[MoO₂(C₂H₃O₃)(OH)(H₂O)]", "spin": "singlet", "shape": "octahedral", "donors": {"alcohol OH of C₂H₃O₃": 1, "carboxyl O of C₂H₃O₃": 1, "O": 2, "OH": 1, "H₂O": 1}, "the_ligands'_movable_protons_are_on": {"alcohol O, bound to the centre": 1}, "free_energy_kJ_per_mol": 0}, {"form": "[MoO₂(C₂H₂O₃)(H₂O)₂]", "spin": "singlet", "shape": "octahedral", "donors": {"alcohol O of C₂H₂O₃": 1, "carboxyl O of C₂H₂O₃": 1, "H₂O": 2, "O": 2}, "free_energy_kJ_per_mol": 13}]}, "its_clusters_with_outer_waters": [{"hydrogen_bonds_given_to_the_outer_waters": 4, "hydrogen_bonds_taken_from_them": 5, "ωB97M-V_charge_on_them_e": 0.17, "B3LYP-D4_bonds_to_the_centre_Å": {"carboxyl O of C₂H₃O₃": [2.043], "alcohol OH of C₂H₃O₃": [2.258], "O": [1.709, 1.722], "OH": [1.87], "H₂O": [2.286]}, "ωB97M-V_chemical_potential_less_that_with_no_outer_waters_kJ_per_mol": -15.3}], "the_first_cluster's_B3LYP-D4_atoms_Å": "Mo 0.000 0.000 0.000; O -0.463 1.564 -1.561; C 0.207 2.806 -1.446; C 1.120 2.771 -0.235; O 1.056 1.682 0.477; O 1.863 3.710 0.039; H 0.820 3.004 -2.341; H -0.510 3.632 -1.321; O 0.237 -0.754 1.530; O 1.220 -0.666 -0.995; O -1.494 -0.854 -0.731; O -1.594 1.318 0.975; H -1.468 1.696 -1.730; H -2.458 -0.606 -0.577; H -2.294 0.874 1.509; H -1.305 2.124 1.485; O -1.802 -1.950 3.033; H -1.930 -2.882 2.798; H -1.055 -1.633 2.479; O -0.919 -1.141 5.529; H -1.331 -1.493 4.706; H -1.566 -0.513 5.885; O -1.360 -1.312 -3.523; H -1.428 -1.203 -2.550; H -0.437 -1.035 -3.725; O 1.049 2.760 4.083; H 1.062 1.763 4.136; H 0.976 3.075 4.996; O 1.269 -0.409 -3.797; H 1.402 -0.468 -2.828; H 1.903 -1.038 -4.174; O -3.577 -0.045 2.277; H -3.047 -0.804 2.629; H -4.052 0.338 3.029; O 1.127 0.079 4.093; H 0.872 -0.199 3.190; H 0.427 -0.311 4.670; O -0.873 3.510 2.307; H -1.626 3.874 2.796; H -0.204 3.271 2.999; O -4.013 -0.164 -0.386; H -4.077 -0.149 0.600; H -4.665 -0.809 -0.698; O -2.959 1.882 -2.029; H -3.425 1.260 -1.432; H -3.057 1.484 -2.933; O -2.976 0.662 -4.460; H -3.816 0.264 -4.734; H -2.405 -0.101 -4.174; O 3.226 3.582 2.515; H 2.505 3.302 3.120; H 2.791 3.612 1.636"}], "run_times": ["a search by a learned potential (OrbMol-v2, with a cheap continuum), with single points by B3LYP-D4 in C-PCM water in PySCF, 3 runs (3 to 13 atoms): 18 to 114 s each on 8 vCPUs (AMD EPYC).", "relaxation of the likeliest forms by B3LYP-D4 in C-PCM water, in PySCF, 3 runs (13 to 19 atoms): 57 to 597 s each on 8 vCPUs (AMD EPYC, Intel Xeon).", "a search by a learned potential (OrbMol-v2, with a cheap continuum), with single points and forces by B3LYP-D4 in C-PCM water in PySCF, 2 runs (16 to 22 atoms): 176 to 610 s each on 8 vCPUs (AMD EPYC).", "relaxation of the likeliest forms by B3LYP-D4 in C-PCM water, in PySCF, 2 runs (3 to 9 atoms): 17 to 101 s each on 4 vCPUs (AMD EPYC).", "vibrations by B3LYP-D4 in C-PCM water, in PySCF, 4 runs (3 to 10 atoms): 5 to 217 s each on 4 vCPUs (AMD EPYC).", "def2-TZVPD single points in PySCF, in four functionals in SMD water, and in ωB97M-V also in C-PCM and a vacuum, 14 runs (3 to 19 atoms): 11 to 663 s each on 4 vCPUs (AMD EPYC, Intel Xeon).", "vibrations by B3LYP-D4 in C-PCM water, in PySCF, 4 runs (13 to 16 atoms): 158 to 256 s each on 16 vCPUs (AMD EPYC).", "a search for forms with more bound waters by a learned potential (OrbMol-v2, with a cheap continuum), with single points by B3LYP-D4 in C-PCM water in PySCF, 2 runs (16 to 19 atoms): 39 to 64 s each on 8 vCPUs (AMD EPYC).", "a search of outer waters by a learned potential (OrbMol-v2, with a cheap continuum), 9 runs (45 to 52 atoms): 697 to 981 s each on 32 vCPUs (AMD EPYC, Intel Xeon).", "relaxation with outer waters by B3LYP-D4 in C-PCM water, in PySCF, 15 runs (45 to 52 atoms): 409 to 1,481 s each on 16 vCPUs (AMD EPYC, Intel Xeon).", "a search of outer waters by a learned potential (OrbMol-v2, with a cheap continuum), with a closed-shell stand-in for the centre, 6 runs (46 to 52 atoms): 725 to 1,124 s each on 32 vCPUs (AMD EPYC, Intel Xeon).", "def2-TZVPD single points in PySCF, in three functionals in SMD water, 7 runs (45 to 49 atoms): 509 to 1,210 s each on 16 vCPUs (AMD EPYC, Intel Xeon).", "vibrations with outer waters by B3LYP-D4 in C-PCM water, in PySCF, 9 runs (45 to 52 atoms): 984 to 2,309 s each on 32 vCPUs (AMD EPYC).", "def2-TZVPD single points in PySCF, in three functionals in SMD water, 2 runs (52 atoms): 713 to 955 s each on 32 vCPUs (AMD EPYC)."]}